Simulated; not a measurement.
{"material": "amorphous SiO₂/largely crystalline HfO₂ with an oxide layer of 75% Mo and 25% Pa", "family": "dipole layers between amorphous silica and largely crystalline hafnia", "design": {"dopant": "Pa", "codopant": "Mo", "share": 75}, "added_cations_1e14_per_cm2": {"Mo": 5.44, "Pa": 1.81}, "method": "Learned potentials made this structure. NEP89 quenched the two films, and PET-MAD relaxed them, and then, with every mass set to 25 u, melted the middle of the stack at 5000 K, held it at 3200 K for 4.5 ps, cooled it to 1400 K in 9 ps and then to 100 K, and relaxed it. r²SCAN at 500 eV (PAW, Γ point, dipole correction) then relaxed it for up to 12 steps, towards 0.12 eV/Å. Atoms tagged 0 stayed where the potentials put them, and those tagged 2 moved as one body. The undoped stacks' and crystalline oxides' values were calculated beforehand in the DFT code, with the same PAW files. A threshold shift is the vacuum step of a blank, which is the same stack with a layer of HfO₂, less this stack's.", "check_against_measurements": "This method missed its check: for six elements, differences between mean shifts were 0.32 V off, where 0.25 was allowed and predicting no change gives 0.44. That supports a large change's direction, and not its size. The other quantities are unchecked. No measured shift was compared for Mo. No measured shift was compared for Pa.", "limits": "There is no silicon channel, gate metal or fixed charge, and the layer was put at the interface by hand. The potentials have no explicit long-range electrostatics. PET-MAD's energies favour large dipoles more than r²SCAN's do, so it probably exaggerates differences between layers. The slab's free faces can set its gap. The melt's height is fixed by an assumed volume for each oxide, which the added thickness mostly repeats.", "note": "This is one small glass. Its step scatters from glass to glass by 0.6 to 1.2 V, depending on the layer, so only the mean of many is a prediction. A state's shares are as the DFT code divides it among the atoms, and another division would give other shares.", "zero_of_the_shifts": "The blank only adds HfO₂ to HfO₂, which should shift nothing, yet its vacuum step lies 0.26 ± 0.05 V from that of the stack with no layer, for an unknown cause. So the zero of these shifts is unsure by about that much, and those from the blank were mostly more negative than the measured ones. This layer's mean shift is negative from the blank and positive from the stack with no layer, so the calculation doesn't show which way it moves a threshold.", "threshold_shift_of_all_cells_V": {"mean": -0.238, "standard_error": 0.08, "cells": 124, "mean_from_the_stack_with_no_layer": 0.026}, "r2SCAN": {"vacuum_step_hafnia_less_silica_eV": -0.647, "slab_gap_eV": 2.548, "highest_filled_state_shares": {"O": 0.95, "Si": 0.0, "Hf": 0.04, "Mo": 0.0, "Pa": 0.01}, "lowest_empty_state_shares": {"O": 0.37, "Si": 0.0, "Hf": 0.02, "Mo": 0.57, "Pa": 0.03}, "threshold_shift_V": -0.582, "largest_force_left_eV_per_angstrom": 0.117, "dopants": {"Mo": {"effective_coordination_number": 3.82, "oxygen_bond_angstrom": 1.776, "share_of_its_oxygens_on_Si": 0.12, "share_of_its_oxygens_on_Hf": 0.5}, "Pa": {"effective_coordination_number": 5.5, "oxygen_bond_angstrom": 2.17, "share_of_its_oxygens_on_Si": 0.0, "share_of_its_oxygens_on_Hf": 0.8}}, "Si_O_Si_bridges": 46, "oxygens_on_one_Si": 4, "O_O_bonds": 0}, "structure_from_the_learned_potentials": {"cell_angstrom": [10.5, 10.5, 31.0], "elements": "O Si O O Si Si O O O O O Si O Si O Si O O Si O O O O Si Si O Si O Si O Si O O O Si Si O O Si O O O Si O Si O Si Si Si O O O Si Si O O O Si O O O O O O O Si O O O O O O O O O Hf Hf O O O O O O O O Hf O O O O O O O Hf O O O O O O Hf Hf O O O O Hf O Hf Hf O O O Hf Hf O O O O Hf O O O Hf O Hf O O O Hf Hf Hf O Hf O Hf O Hf Hf Hf Hf O O Hf O Mo O O O Mo O O O O O Mo O Pa O Pa Mo O O O O O Mo O O Mo O O O O O", "tags": "1000001100100110001011011011110010101011100100010011000011100010000010102122111222221221122212122111122111111221111212211121222222222211112211111111111111111111111111111111111", "positions_angstrom": [[8.469, 9.195, 9.827], [5.124, 1.172, 6.428], [5.323, 3.706, 8.766], [8.865, 1.651, 6.131], [7.66, 2.62, 6.65], [10.136, 1.412, 7.101], [7.792, 0.776, 12.34], [3.779, 0.593, 10.53], [8.237, 4.099, 6.397], [4.528, 6.225, 8.772], [1.332, 8.287, 12.741], [8.641, 9.618, 8.258], [7.549, 8.554, 5.406], [3.63, 1.188, 12.042], [2.989, 2.679, 12.067], [0.167, 6.698, 8.792], [8.772, 8.165, 7.556], [3.753, 8.69, 9.233], [2.932, 10.033, 9.622], [9.89, 0.076, 7.979], [9.13, 4.18, 10.048], [5.135, 1.317, 12.695], [0.75, 8.021, 7.996], [9.106, 5.597, 10.834], [1.365, 9.802, 12.151], [2.434, 0.303, 8.292], [7.516, 8.122, 10.615], [7.827, 6.532, 10.529], [2.254, 3.847, 11.218], [3.307, 4.415, 10.154], [5.025, 7.752, 8.816], [9.002, 6.321, 5.587], [6.249, 1.764, 10.44], [10.246, 2.674, 8.13], [9.359, 1.195, 12.042], [6.013, 2.256, 8.963], [10.427, 0.04, 12.411], [3.163, 4.462, 7.368], [10.088, 2.909, 9.738], [0.814, 6.275, 14.691], [7.56, 8.574, 12.183], [3.552, 1.296, 6.048], [1.809, 5.321, 7.066], [9.168, 9.141, 17.311], [9.44, 5.14, 6.616], [1.423, 5.681, 8.619], [2.34, 0.419, 6.682], [8.494, 3.781, 13.083], [8.935, 7.883, 5.947], [7.305, 10.165, 7.533], [1.639, 9.655, 10.547], [9.584, 2.573, 12.893], [4.047, 4.688, 8.76], [1.264, 8.144, 6.447], [5.156, 1.198, 8.066], [0.493, 4.634, 6.346], [6.053, 8.181, 9.973], [6.542, 1.789, 12.017], [9.484, 1.586, 10.463], [9.471, 5.82, 8.093], [0.996, 1.225, 6.276], [10.416, 8.448, 5.543], [9.076, 5.157, 12.392], [2.024, 6.709, 6.2], [6.22, 2.295, 5.938], [6.49, 9.203, 6.485], [7.465, 2.416, 8.254], [5.609, 8.139, 7.34], [10.316, 6.641, 10.38], [2.268, 9.375, 6.159], [1.026, 3.194, 10.406], [5.518, 10.246, 5.75], [4.412, 4.97, 25.544], [2.767, 10.156, 19.866], [6.897, 10.219, 23.776], [8.372, 3.219, 25.163], [9.295, 6.597, 21.424], [3.793, 0.571, 17.288], [8.145, 4.12, 14.59], [1.647, 3.216, 23.777], [4.415, 8.468, 25.54], [6.894, 3.22, 23.78], [9.619, 3.228, 23.576], [4.415, 1.469, 25.541], [6.351, 8.584, 18.042], [5.782, 4.97, 24.071], [4.372, 10.221, 23.584], [2.987, 4.662, 21.126], [0.322, 1.465, 21.895], [1.647, 6.716, 23.78], [1.972, 1.464, 25.591], [9.667, 1.471, 25.529], [0.23, 10.188, 20.071], [0.534, 4.966, 24.062], [5.382, 6.912, 19.706], [7.226, 8.47, 25.592], [1.972, 4.964, 25.592], [3.042, 1.619, 21.452], [7.073, 9.49, 15.262], [5.53, 10.19, 20.168], [1.476, 1.362, 20.119], [0.537, 8.465, 24.06], [4.368, 6.721, 23.585], [3.64, 5.573, 18.029], [0.261, 8.502, 21.992], [9.928, 3.56, 17.256], [7.282, 5.492, 15.704], [8.313, 4.883, 21.293], [6.79, 1.336, 20.207], [0.537, 1.465, 24.059], [7.228, 1.468, 25.591], [5.577, 8.289, 21.878], [1.29, 8.541, 18.26], [9.349, 10.209, 21.481], [4.397, 3.252, 21.496], [1.972, 8.467, 25.591], [3.375, 6.612, 13.94], [6.896, 6.719, 23.781], [1.65, 10.217, 23.774], [6.812, 8.468, 20.11], [3.696, 8.345, 17.434], [7.186, 4.074, 17.159], [9.665, 4.971, 25.536], [9.504, 3.308, 21.411], [9.667, 8.468, 25.532], [8.373, 6.717, 25.164], [4.367, 3.224, 23.586], [9.62, 6.72, 23.575], [7.225, 4.969, 25.594], [3.118, 3.215, 25.17], [8.373, 10.218, 25.161], [5.784, 1.468, 24.069], [9.623, 10.22, 23.575], [3.119, 10.215, 25.167], [8.237, 8.472, 21.618], [4.238, 6.74, 21.483], [5.575, 1.511, 21.956], [1.559, 8.528, 20.435], [3.119, 6.715, 25.17], [5.785, 8.47, 24.069], [4.077, 10.28, 21.494], [5.378, 5.009, 21.958], [3.043, 8.53, 21.856], [7.426, 10.048, 17.296], [7.971, 10.2, 19.589], [6.618, 8.532, 13.802], [8.459, 1.32, 16.689], [2.929, 2.612, 18.884], [8.355, 2.656, 19.417], [8.448, 2.854, 17.598], [2.802, 6.926, 19.995], [7.078, 3.275, 12.399], [5.351, 2.82, 19.724], [8.744, 6.524, 16.278], [6.271, 1.234, 18.064], [1.801, 6.562, 13.354], [1.748, 5.059, 12.188], [1.723, 5.031, 19.496], [0.792, 5.655, 17.816], [9.874, 7.312, 17.869], [4.488, 2.106, 18.021], [0.486, 3.196, 19.922], [0.268, 6.842, 20.025], [1.73, 9.732, 15.771], [0.265, 4.977, 21.919], [6.683, 6.799, 14.157], [4.676, 6.982, 17.928], [5.666, 6.426, 16.575], [8.268, 1.476, 21.61], [2.19, 9.94, 17.37], [5.032, 8.91, 13.431], [2.584, 0.188, 12.794], [1.239, 0.793, 17.96], [8.331, 7.126, 19.468], [4.626, 3.196, 16.762]]}, "structure_after_r2SCAN": {"cell_angstrom": [10.5, 10.5, 31.0], "elements": "O Si O O Si Si O O O O O Si O Si O Si O O Si O O O O Si Si O Si O Si O Si O O O Si Si O O Si O O O Si O Si O Si Si Si O O O Si Si O O O Si O O O O O O O Si O O O O O O O O O Hf Hf O O O O O O O O Hf O O O O O O O Hf O O O O O O Hf Hf O O O O Hf O Hf Hf O O O Hf Hf O O O O Hf O O O Hf O Hf O O O Hf Hf Hf O Hf O Hf O Hf Hf Hf Hf O O Hf O Mo O O O Mo O O O O O Mo O Pa O Pa Mo O O O O O Mo O O Mo O O O O O", "tags": "1000001100100110001011011011110010101011100100010011000011100010000010102122111222221221122212122111122111111221111212211121222222222211112211111111111111111111111111111111111", "positions_angstrom": [[8.456, 9.184, 9.828], [5.124, 1.172, 6.428], [5.323, 3.706, 8.766], [8.865, 1.651, 6.131], [7.66, 2.62, 6.65], [10.136, 1.412, 7.101], [7.798, 0.742, 12.313], [3.778, 0.584, 10.526], [8.237, 4.099, 6.397], [4.528, 6.225, 8.772], [1.347, 8.255, 12.726], [8.641, 9.618, 8.258], [7.549, 8.554, 5.406], [3.635, 1.163, 12.044], [3.005, 2.659, 12.066], [0.167, 6.698, 8.792], [8.772, 8.165, 7.556], [3.753, 8.69, 9.233], [2.929, 10.028, 9.622], [9.89, 0.076, 7.979], [9.144, 4.165, 10.037], [5.145, 1.279, 12.687], [0.75, 8.021, 7.996], [9.106, 5.582, 10.823], [1.368, 9.772, 12.141], [2.434, 0.303, 8.292], [7.512, 8.104, 10.624], [7.832, 6.516, 10.505], [2.265, 3.82, 11.216], [3.301, 4.398, 10.143], [5.025, 7.752, 8.816], [9.002, 6.321, 5.587], [6.245, 1.751, 10.434], [10.246, 2.674, 8.13], [9.364, 1.161, 12.02], [6.013, 2.256, 8.963], [10.43, 0.006, 12.396], [3.163, 4.462, 7.368], [10.098, 2.889, 9.741], [0.736, 6.229, 14.653], [7.549, 8.5, 12.208], [3.552, 1.296, 6.048], [1.809, 5.321, 7.066], [9.165, 8.939, 17.346], [9.44, 5.14, 6.616], [1.423, 5.681, 8.619], [2.34, 0.419, 6.682], [8.509, 3.746, 13.061], [8.935, 7.883, 5.947], [7.305, 10.165, 7.533], [1.636, 9.642, 10.537], [9.6, 2.545, 12.854], [4.047, 4.688, 8.76], [1.264, 8.144, 6.447], [5.156, 1.198, 8.066], [0.493, 4.634, 6.346], [6.049, 8.165, 9.981], [6.55, 1.757, 12.009], [9.49, 1.556, 10.44], [9.471, 5.82, 8.093], [0.996, 1.225, 6.276], [10.416, 8.448, 5.543], [9.076, 5.133, 12.377], [2.024, 6.709, 6.2], [6.22, 2.295, 5.938], [6.49, 9.203, 6.485], [7.465, 2.416, 8.254], [5.609, 8.139, 7.34], [10.317, 6.633, 10.379], [2.268, 9.375, 6.159], [1.036, 3.162, 10.41], [5.518, 10.246, 5.75], [4.432, 4.761, 25.589], [2.795, 9.95, 19.908], [6.916, 10.01, 23.822], [8.391, 3.01, 25.208], [9.328, 6.388, 21.494], [3.815, 0.383, 17.362], [8.186, 4.048, 14.576], [1.666, 3.007, 23.823], [4.434, 8.259, 25.586], [6.913, 3.011, 23.826], [9.639, 3.018, 23.621], [4.434, 1.26, 25.586], [6.351, 8.379, 18.094], [5.801, 4.761, 24.116], [4.392, 10.012, 23.629], [3.033, 4.462, 21.123], [0.344, 1.267, 21.94], [1.666, 6.506, 23.825], [1.992, 1.255, 25.636], [9.686, 1.262, 25.575], [0.261, 9.991, 20.139], [0.553, 4.757, 24.108], [5.398, 6.683, 19.742], [7.246, 8.261, 25.637], [1.991, 4.754, 25.638], [3.066, 1.413, 21.496], [7.057, 9.303, 15.29], [5.559, 9.987, 20.226], [1.504, 1.167, 20.167], [0.556, 8.256, 24.106], [4.388, 6.512, 23.63], [3.608, 5.374, 18.087], [0.275, 8.271, 22.028], [10.011, 3.245, 17.246], [7.284, 5.314, 15.776], [8.354, 4.672, 21.334], [6.818, 1.138, 20.253], [0.556, 1.256, 24.105], [7.247, 1.259, 25.636], [5.588, 8.064, 21.912], [1.279, 8.361, 18.296], [9.362, 10.001, 21.532], [4.413, 3.045, 21.545], [1.992, 8.258, 25.636], [3.315, 6.568, 14.028], [6.915, 6.51, 23.826], [1.669, 10.007, 23.82], [6.821, 8.261, 20.17], [3.701, 8.151, 17.491], [7.265, 3.856, 17.172], [9.685, 4.762, 25.582], [9.538, 3.092, 21.467], [9.686, 8.258, 25.577], [8.392, 6.508, 25.21], [4.386, 3.015, 23.631], [9.639, 6.511, 23.621], [7.244, 4.76, 25.639], [3.137, 3.006, 25.215], [8.392, 10.008, 25.206], [5.804, 1.259, 24.114], [9.642, 10.01, 23.621], [3.139, 10.006, 25.212], [8.247, 8.266, 21.676], [4.249, 6.512, 21.532], [5.6, 1.314, 21.997], [1.589, 8.33, 20.487], [3.138, 6.506, 25.215], [5.804, 8.26, 24.114], [4.102, 10.074, 21.544], [5.395, 4.798, 22.006], [3.059, 8.33, 21.903], [7.423, 9.842, 17.343], [7.989, 9.988, 19.648], [6.604, 8.356, 13.831], [8.449, 1.087, 16.669], [2.959, 2.445, 18.938], [8.406, 2.421, 19.422], [8.504, 2.605, 17.602], [2.815, 6.725, 20.046], [7.088, 3.242, 12.387], [5.385, 2.626, 19.77], [8.733, 6.325, 16.387], [6.298, 1.04, 18.114], [1.774, 6.524, 13.362], [1.763, 5.04, 12.174], [1.72, 4.839, 19.546], [0.718, 5.464, 17.882], [9.855, 7.132, 17.979], [4.516, 1.921, 18.072], [0.519, 2.998, 19.976], [0.293, 6.623, 20.054], [1.786, 9.572, 15.83], [0.306, 4.782, 21.946], [6.684, 6.63, 14.198], [4.66, 6.774, 17.994], [5.653, 6.213, 16.643], [8.293, 1.28, 21.655], [2.219, 9.753, 17.438], [5.014, 8.727, 13.456], [2.587, 0.157, 12.783], [1.269, 0.612, 18.028], [8.348, 6.918, 19.535], [4.664, 2.998, 16.801]]}, "run_times": ["melt and quench of 2 cells with the learned potential PET-MAD, 64 runs (175 atoms): 2,319 to 5,600 s each on 4 vCPUs (AMD EPYC, Intel Xeon).", "r²SCAN relaxation, 127 runs (175 atoms): 278 to 2,631 s each on 16 vCPUs (AMD EPYC, Intel Xeon).", "HSE06 single point, 4 runs (175 atoms): 526 to 1,227 s each on 16 vCPUs (AMD EPYC, Intel Xeon)."]}